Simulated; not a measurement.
{"series": "The I2 stacking fault on (0 0 0 1) in hcp Co with a guest on a twelfth of the sites of Co", "what_changes": "the guest", "about": "These values are gathered from the members' own records, and the series may have further members that aren't given here. A pair of members is compared in the methods that have both. The methods disagree on it if two put it in opposite orders, each by more than any stated margin, and it's otherwise too close to tell if one is within that margin. Signs are counted likewise. A percentage is null where the mean size is within the margin. Agreement between methods doesn't show that they're right.", "quantities": [{"quantity": "the fault's energy, in mJ/m²", "methods_and_checks": ["The changes from the pure host missed their check against six measured alloys, of Cu, Ag, Ni and Ge. All fell, as measured, but five fell too far, and the median error was 91% (19 mJ/m²). In Cu that can take the energy below zero, where the measured ones stay positive. The one semiconductor was GeSi, whose measured change is within its own error. Real alloys needn't be random."], "members": [{"member": "none"}, {"member": "Ni"}, {"member": "Ru"}, {"member": "W"}, {"member": "Ir"}, {"member": "Pt"}]}]}